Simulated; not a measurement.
{"formula": "ScHfSb", "space_group": "I4/mmm", "property": "Mössbauer parameters", "of": {"nucleus": "121Sb"}, "method": {"name": "r²SCAN", "program": "dft", "known_error": "In our tests its isomer shifts missed 16 measured ones by 0.5 mm/s on average, and its quadrupole couplings missed 83 measured ones of various elements, three of them Sb's, by 10% in the median."}, "notes": ["The parameters are for atoms at rest. Velocities are for the γ ray of 37.13 keV. The coupling is eQVzz, for the ground level's tabulated quadrupole moment Q of −543 mb (Stone, IAEA, INDC(NDS)-0833, 2021).", "The isomer shift is against InSb, from the density at the nucleus by a straight line that is fitted to the measured shifts of 16 sites. In our tests that line put InSb itself at +0.47 mm/s, and not at zero. How well it ranks similar crystals hasn't been tested.", "Spin–orbit coupling is left out, which can move the gradients at and beside Hf and Sb. In our tests it moved some heavy elements' by next to nothing, and Bi's in Bi₂Se₃ by over half."], "caution": "Some of these results are doubtful; see the notes after them.", "structure": {"cell": {"a": 4.153, "c": 15.791}, "sites": [["Sc", "4e", 0, 0, 0.1734], ["Hf", "4c", 0, 0.5, 0], ["Sb", "4e", 0, 0, 0.3603]], "relaxed_in": "r²SCAN", "starting_structure": "a calculated one from the Alexandria database"}, "values": {"sites": {"Sb": {"isomer_shift_mm_per_s": 2.21, "quadrupole_coupling_mm_per_s": 0.08, "Vzz_1e21_V_per_m2": -0.178, "asymmetry": 0, "Vzz_axis": "along c (towards a neighbouring Sc)"}}}, "ground_state": {"method": "r²SCAN", "program": "dft", "energy_above_hull_meV_per_atom": 33, "magnetic_order": "none"}, "notes_on_the_results": {"notes": ["At Sb, a coarser mesh of k-points changes the quadrupole coupling by 0.01 mm/s.", "By Löwdin's projections, Sb's valence shell holds 1.49 s and 3.92 p electrons, of which the p orbital along the axis of Vzz holds 1.32 electrons, and the two across it 1.30 each on average. These counts move charge from anions to cations, so they compare only between sites with like neighbours, and to about 0.03 electron. In our tests an imbalance of under 0.2 electron followed the gradient poorly. In a few test crystals an s electron was worth about −19 mm/s of shift, and a p electron +1.", "The remaining notes are on the crystal's structure and ground state.", "Another structure of this formula, one from Alexandria in space group P4/nmm, lies 15 meV per atom below the crystal."]}, "run_times": {"this_property": ["r²SCAN single point with electric field gradients (6 atoms, 3,087 k-points): 7 s on 16 vCPUs (AMD EPYC).", "r²SCAN single point with electric field gradients (6 atoms, 1,600 k-points): 22 s on 4 vCPUs (AMD EPYC).", "r²SCAN single point (6 atoms, 800 k-points): 12 s on 4 vCPUs (AMD EPYC).", "Together these used 4.1 vCPU-minutes."]}}